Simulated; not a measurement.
{"formula": "Nd4Sb3", "space_group": "I-43d", "property": "phonon spectrum", "method": {"name": "harmonic phonons by finite displacements in r²SCAN+rVV10", "program": "Our DFT code for the forces and phonopy 4.13 for the interpolation, with our own scripts for the force constants and sums", "known_error": "In our tests on crystals that r²SCAN makes metals without moments, the entropy at 298 K was typically 2% from the measured one and at worst 13% too low (13 crystals), the highest optical frequency at Γ, without any longitudinal shift, typically 4% and at worst 14% (14), and the zone's boundary wasn't tested."}, "notes": ["The force constants are from frozen waves at 3 distinct wavevectors, on a superlattice that is at least 16 Å across.", "The electrons are smeared by 0.15 eV, which weakens any anomaly that comes from the Fermi surface.", "The sums over the modes are given whether or not the crystal survives to each temperature, and leave out anharmonicity, thermal expansion and the electrons' part.", "The sums also lack the part of the 4f electrons that are held in the core.", "The k-points can move a metal's low modes far: in our tests a denser mesh raised one by half in one metal, and made a large imaginary one real in another.", "An instability that the Fermi surface causes between the calculated wavevectors could be missed, as could a weak one to a uniform strain.", "The Debye temperature is that of a Debye spectrum with the same mean frequency, and can lie far from the usual one, which rests on the sound waves.", "The dispersion's lines are in the reciprocal axes of the conventional cell, and run from Γ up to the wave that doubles the primitive cell. A point with * is interpolated, which is least sure for the lowest branches, and can make a real mode imaginary.", "Our tests of these vibrations against measurement had no crystal with a partly filled 4f shell in the core.", "The values leave out spin–orbit coupling.", "The remaining notes are on the crystal's structure and ground state.", "Nd is calculated as trivalent, with its 4f electrons held in the core, so their moment and levels are left out. Its PAW file is pslibrary's, regenerated with an added f projector that was set by agreement with VASP.", "The ground state's values with spin–orbit coupling are our DFT code's without it, plus the changes that VASP finds in r²SCAN, since our DFT code can't add it with our PAW files that hold 4f electrons in the core."], "values": {"has_imaginary_modes": false, "highest_frequency_cm-1": 154, "optical_frequencies_at_gamma_cm-1": [63, 63, 63, 65, 65, 65, 70, 70, 70, 77, 79, 79, 99, 99, 99, 99, 103, 103, 103, 106, 106, 109, 109, 109, 117, 117, 124, 145, 145, 145, 150, 150, 150, 150, 150, 150, 154, 154, 154], "frequencies_at_zone_boundary_cm-1": {"N": [44, 44, 54, 54, 63, 63, 68, 68, 71, 71, 74, 74, 78, 78, 82, 82, 87, 87, 93, 93, 96, 96, 100, 100, 106, 106, 112, 112, 116, 116, 146, 146, 148, 148, 150, 150, 150, 150, 150, 150, 152, 152], "H": [52, 52, 52, 52, 55, 55, 55, 55, 55, 55, 56, 56, 89, 89, 89, 89, 89, 89, 101, 101, 101, 101, 101, 101, 112, 112, 112, 112, 112, 112, 147, 147, 147, 147, 150, 150, 150, 150, 150, 150, 150, 150]}, "dispersion_cm-1": {"(ζ, 0, 0)": {"ζ = 0": [0, 0, 0, 63, 63, 63, 65, 65, 65, 70, 70, 70, 77, 79, 79, 99, 99, 99, 99, 103, 103, 103, 106, 106, 109, 109, 109, 117, 117, 124, 145, 145, 145, 150, 150, 150, 150, 150, 150, 154, 154, 154], "ζ = 1/2*": [32, 32, 56, 56, 58, 63, 64, 66, 66, 70, 72, 73, 73, 77, 86, 86, 88, 88, 93, 98, 100, 100, 102, 106, 108, 111, 111, 111, 118, 118, 146, 146, 147, 147, 148, 150, 150, 151, 151, 152, 152, 152], "ζ = 1": [52, 52, 52, 52, 55, 55, 55, 55, 55, 55, 56, 56, 89, 89, 89, 89, 89, 89, 101, 101, 101, 101, 101, 101, 112, 112, 112, 112, 112, 112, 147, 147, 147, 147, 150, 150, 150, 150, 150, 150, 150, 150]}, "(ζ, ζ, 0)": {"ζ = 0": [0, 0, 0, 63, 63, 63, 65, 65, 65, 70, 70, 70, 77, 79, 79, 99, 99, 99, 99, 103, 103, 103, 106, 106, 109, 109, 109, 117, 117, 124, 145, 145, 145, 150, 150, 150, 150, 150, 150, 154, 154, 154], "ζ = 1/4*": [24, 29, 43, 57, 61, 65, 66, 67, 68, 69, 69, 72, 77, 83, 84, 87, 90, 91, 97, 99, 100, 101, 105, 106, 106, 109, 111, 113, 115, 121, 145, 146, 147, 147, 148, 150, 150, 151, 151, 153, 153, 153], "ζ = 1/2": [44, 44, 54, 54, 63, 63, 68, 68, 71, 71, 74, 74, 78, 78, 82, 82, 87, 87, 93, 93, 96, 96, 100, 100, 106, 106, 112, 112, 116, 116, 146, 146, 148, 148, 150, 150, 150, 150, 150, 150, 152, 152]}, "(ζ, ζ, ζ)": {"ζ = 0": [0, 0, 0, 63, 63, 63, 65, 65, 65, 70, 70, 70, 77, 79, 79, 99, 99, 99, 99, 103, 103, 103, 106, 106, 109, 109, 109, 117, 117, 124, 145, 145, 145, 150, 150, 150, 150, 150, 150, 154, 154, 154], "ζ = 1/2*": [51, 51, 58, 58, 66, 66, 66, 66, 72, 72, 72, 72, 78, 78, 87, 87, 87, 87, 89, 89, 100, 100, 100, 100, 104, 104, 107, 107, 107, 107, 148, 148, 148, 148, 149, 149, 150, 150, 151, 151, 151, 151], "ζ = 1": [52, 52, 52, 52, 55, 55, 55, 55, 55, 55, 56, 56, 89, 89, 89, 89, 89, 89, 101, 101, 101, 101, 101, 101, 112, 112, 112, 112, 112, 112, 147, 147, 147, 147, 150, 150, 150, 150, 150, 150, 150, 150]}}, "density_of_states": {"bin_width_cm-1": 10, "percent_of_modes": [0, 0, 1, 1, 3, 6, 12, 9, 9, 9, 13, 8, 0, 0, 16, 13]}, "mean_frequency_cm-1": 102, "mean_frequency_by_element_cm-1": {"Nd": 94, "Sb": 112}, "debye_temperature_of_the_mean_frequency_K": 195, "widest_gap_cm-1": 21, "branch_groups": [{"branches": 30, "range_cm-1": [0, 124], "kinetic_energy_percent": {"Nd": 67, "Sb": 33}}, {"branches": 12, "range_cm-1": [145, 154], "kinetic_energy_percent": {"Sb": 68, "Nd": 32}}], "zero_point_energy_meV_per_atom": 18.9, "vibrational_free_energy_meV_per_atom": {"50 K": 18, "100 K": 11, "200 K": -18, "298 K": -59, "600 K": -229, "1000 K": -514}, "vibrational_entropy_J_per_K_mol_atoms": {"50 K": 7.5, "100 K": 19.5, "200 K": 35.0, "298 K": 44.7, "600 K": 61.9, "1000 K": 74.6}, "isochoric_heat_capacity_J_per_K_mol_atoms": {"50 K": 13.2, "100 K": 20.7, "200 K": 23.7, "298 K": 24.4, "600 K": 24.8, "1000 K": 24.9}, "isochoric_specific_heat_at_298_K_J_per_g_K": 0.181, "mean_on_site_force_constant_N_per_m": {"Nd": 83, "Sb": 101}, "rms_displacement_along_one_axis_at_298_K_Å": {"Nd": 0.095, "Sb": 0.091}, "rms_displacement_along_one_axis_at_0_K_Å": {"Nd": 0.038, "Sb": 0.038}}, "structure": {"cell": {"a": 9.46}, "sites": [["Nd", "16c", 0.0704, 0.0704, 0.0704], ["Sb", "12a", 0.375, 0, 0.25]], "relaxed_in": "r²SCAN+rVV10", "starting_structure": "a measured one from the Crystallography Open Database"}, "ground_state": {"method": "r²SCAN+rVV10", "program": "our DFT code", "energy_above_hull_meV_per_atom": 9, "magnetic_order_without_4f_moments": "none"}, "notes_on_the_results": {"notes": ["The zone's boundary is listed only where a wave doubles the cell. The softest mode there has 65% of its kinetic energy on Nd and 35% on Sb, and moves the atoms mostly across the wavevector."]}, "run_times": {"this_property": ["Our DFT code, r²SCAN+rVV10 single point (14 atoms, 6×6×6 k-mesh): 85 s on 4 vCPUs (Intel Xeon).", "Our DFT code, r²SCAN+rVV10 single point, 17 runs: from 48 s (14 atoms, 6×6×6 k-mesh) to 6.3 min (28 atoms, 108 k-points) on 16 vCPUs, summing to 63 min.", "phonopy, phonon spectrum and thermal properties from given force constants (14 atoms): 1 s on 4 vCPUs (AMD EPYC).", "phonopy, phonon density of states from given force constants (14 atoms): 1 s on 4 vCPUs (AMD EPYC).", "phonopy, phonon dispersion from given force constants (14 atoms): 1 s on 4 vCPUs (AMD EPYC).", "Together these used 17 vCPU-hours."]}}